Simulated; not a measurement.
{"formula": "Fr5TlF6", "space_group": "C2/m", "property": "band gap", "method": {"name": "HSE06, without phonons or spin–orbit coupling, but for the values that name the coupling", "program": "dft", "known_error": "In our tests on ten halides of Tl or Pb, HSE06 without spin–orbit coupling missed the measured gap by 0.3 eV on average, either way."}, "notes": ["HSE06's band edges were sought on its k-mesh, at points where the ground state's bands lie at or near their edges, and where its own levels pointed to a narrower gap. So a place that symmetry doesn't fix is usually taken from those bands, and is only rough.", "The change that spin–orbit coupling makes to the gap is from HSE06 made self-consistent with it.", "In our tests on five halides of Tl or Pb, HSE06's gap with the coupling was 0.4 to 1.0 eV narrower than the measured one.", "Coordinates of k are in the reciprocal axes of the conventional cell.", "The remaining notes are on the crystal's structure and ground state.", "Nearly all the compounds of Fr from which the hull is built are copies of like elements' compounds, so a missing competing phase is likelier than usual."], "values": {"band_gap_eV": 5.95, "gap_type": "indirect", "valence_top_at": "near k = (0.36, 1, −0.15)", "conduction_bottom_at": "near k = (0, 0.55, 0)", "least_direct_gap_eV": 5.99, "least_direct_gap_at": "zone-boundary point k = (0, 0, 0.5)", "band_gap_with_spin_orbit_eV": 5.71, "gap_type_with_spin_orbit": "direct, or nearly so", "least_direct_gap_with_spin_orbit_eV": 5.71}, "structure": {"cell": {"a": 7.439, "b": 12.873, "c": 7.421, "beta": 109.53}, "sites": [["Fr", "2a", 0, 0, 0], ["Fr", "4g", 0, 0.3337, 0], ["Fr", "4h", 0, 0.1667, 0.5], ["Tl", "2d", 0, 0.5, 0.5], ["F", "4i", 0.2677, 0, 0.742], ["F", "8j", 0.2361, 0.3436, 0.7394]], "relaxed_in": "r²SCAN", "starting_structure": "a guess, made by putting other elements into another crystal's structure, with its cell estimated from like compounds, by learned potentials and a fit to DFT's volumes"}, "ground_state": {"method": "r²SCAN", "program": "dft", "energy_above_hull_meV_per_atom": 22, "band_gap_eV": 5.16, "band_gap_with_spin_orbit_eV": 4.85, "magnetic_order": "none"}, "run_times": {"this_property": ["HSE06 single point with band energies (12 atoms, 3×3×3 k-mesh, bands at 9 k-points): 25 s on 32 vCPUs (Intel Xeon).", "HSE06 single point with band energies (12 atoms, 18 k-points, bands at 3 k-points): 13 s on 16 vCPUs (Intel Xeon).", "HSE06+SOC single point with band energies (12 atoms, 18 k-points, bands at 3 k-points): 1.9 h on 16 vCPUs (Intel Xeon).", "Together these used 30 vCPU-hours."]}}